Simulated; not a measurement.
{"formula": "HfS2", "space_group": "R-3m", "property": "doping limits", "method": {"name": "r²SCAN+rVV10 supercells of the charged native defects, at one k-point, corrected for their size, and set against HSE06's band edges", "program": "VASP 6.6.1, with our DFT code for the band edges and the permittivity, and pydefect 0.10.1 for the correction", "known_error": "Where two crystals' limits differed by 0.75 eV or more, the one with the lower value had reached the higher measured carrier density in 26 of 26 p-type pairs, mostly against three oxides, and 36 of 47 n-type ones, and in wide gaps the limits can be too hopeful by 0.7 eV or more."}, "notes": ["The limits are from vacancies of Hf and S; interstitial Hf and S; the antisites S on Hf and Hf on S. Net charges are in brackets, with any spin. With its electrons paired, each is taken at its usual charges, or, if it has none, at growing charges of both signs, up to one that is too great for it, and beyond 4 only as far as its ions' full charges lead. Unpaired electrons are tried where one of those states has a level for them. A listed state needn't be the defect's stable one anywhere in the gap, and at a high charge may include carriers that the host traps beside it. The supercell has 48 atoms, and its images lie 10.3 Å apart. There, at one mean-value k-point, away from Γ, VASP relaxed 41 defect structures with PBEsol, and then, with r²SCAN+rVV10, each defect's best at each charge that it held. A relaxation stops, often at its first step in the second functional, once it is predicted to gain under 4 meV more in the first or 8 meV in the second, and that gain is counted. One that runs out of steps may have up to 50 meV left. The size correction (after Kumagai and Oba) uses a static permittivity of 5 to 36 by axis.", "A limit is the Fermi level at which the first of these native defects costs nothing, and says nothing of whether a dopant dissolves or is shallow.", "The remaining notes are on the crystal's structure and ground state.", "The gap in r²SCAN+rVV10 is typically 20 to 30% too narrow, by our tests."], "caution": "Some of these results are doubtful; see the notes after them.", "values": {"host_band_gap_eV": 1.78, "p_type_limit_above_valence_band_eV": 0.38, "n_type_limit_below_conduction_band_eV": -1.08, "growth_for_these_limits": "the best for each doping"}, "structure": {"cell": {"a": 3.633, "c": 18.021}, "sites": [["Hf", "3a", 0, 0, 0], ["S", "6c", 0, 0, 0.2536]], "relaxed_in": "r²SCAN+rVV10", "starting_structure": "a calculated one from the Alexandria database"}, "ground_state": {"method": "r²SCAN+rVV10", "program": "our DFT code", "energy_above_hull_meV_per_atom": 7, "magnetic_order": "none"}, "notes_on_the_results": {"notes": ["Aligned by the mean electrostatic potential, HSE06's valence-band top lies 0.31 eV below r²SCAN+rVV10's, and its conduction-band bottom 0.18 eV above r²SCAN+rVV10's, whose gap is 1.28 eV with the supercell's settings. These values leave out spin–orbit coupling, which hardly changes the ground state's gap. The chemical potentials are bounded by the crystal's competing phases, calculated in our DFT code with r²SCAN+rVV10 at 0 K. Any lower form of its own formula is ignored.", "p-type limit: 0.38 eV, counted from the valence-band top into the gap. With the Fermi level there, interstitial Hf (4+) costs nothing. This is in the growth that favours p-type doping most, with chemical potentials, counted from the elements at 0 K, of −5.05 eV for Hf and −0.18 eV for S, in equilibrium with solid HfS₃ from the Materials Project.", "In that growth, with the Fermi level at the valence-band top, the formation energies, in the order in which the donors would pin it, are −1.53 eV for interstitial Hf (4+), −0.46 eV for interstitial Hf (3+, spin 1/2), 0.69 eV for the S vacancy (2+), 3.94 eV for Hf on S (6+), 3.63 eV for Hf on S (5+, spin 1/2), 3.95 eV for Hf on S (4+), 5.02 eV for Hf on S (3+, spin 1/2), 6.80 eV for Hf on S (2+, spin 1) and 8.37 eV for Hf on S (+, spin 1/2). Where a defect costs more at a greater charge, by these energies it never takes that charge with the Fermi level in the gap. Interstitial Hf (4+) has 6 S at 2.55 Å.", "n-type limit: −1.08 eV, counted from the conduction-band bottom into the gap, and so inside the band. Only with the Fermi level there would the Hf vacancy (4−) cost nothing. This is in the growth that favours n-type doping most, with chemical potentials, counted from the elements at 0 K, of −1.77 eV for Hf and −1.81 eV for S, in equilibrium with solid Hf₅S₈ (structure by analogy). The limit depends on how stable solid Hf₅S₈ really is, for which only a predicted structure was used.", "In that growth, with the Fermi level at the conduction-band bottom, the formation energies, in the order in which the acceptors would pin it, are 4.34 eV for the Hf vacancy (4−), 3.09 eV for interstitial S (2−), 5.00 eV for the Hf vacancy (3−, spin 1/2), 6.30 eV for Hf on S (2−), 7.06 eV for S on Hf (2−), 3.69 eV for interstitial S (−, spin 1/2), 5.37 eV for Hf on S (−, spin 1/2) and 7.23 eV for S on Hf (−, spin 1/2). Where a defect costs more at a greater charge, by these energies it never takes that charge with the Fermi level in the gap. Around the Hf vacancy (4−), its 6 nearest S (at first 2.54 Å away) move about 0.1 Å outwards.", "S on Hf (2+) and S on Hf (+) are left out, since each doesn't hold that charge here, and takes electrons from the valence band or from distant atoms. The S vacancy (2−), the S vacancy (−), S on Hf (4−), S on Hf (3−), Hf on S (4−) and Hf on S (3−) are left out, since each doesn't hold that charge here, and gives electrons to the conduction band or to distant atoms. Whether a defect holds a charge was tested only in PBEsol or r²SCAN, so a state that is left out might be held with the Fermi level between r²SCAN's band edge and HSE06's. The n-type limit lies beyond r²SCAN's own band edge, so such a state could pin the Fermi level sooner. A hole or an electron in a wide orbital that is made of a band's own states is taken to move with that band's edge from r²SCAN to HSE06. The formation energies above include that change, which is 0.37 eV for Hf on S (2+, spin 1), 0.37 eV for Hf on S (+, spin 1/2), 1.11 eV for Hf on S (2−) and 0.55 eV for Hf on S (−, spin 1/2). Far inside a band, a charge state that wasn't calculated can form first. So may one that the defect doesn't hold at the band's edge. Such a limit can therefore be too hopeful, by up to about 1 eV.", "The remaining notes are on the crystal's structure and ground state.", "The crystal lies 7 meV per atom above another structure of this formula, in space group P-3m1."]}, "run_times": {"this_property": ["Our DFT code, r²SCAN single point, 2 runs (3 atoms): 3 s (196 k-points) and 4 s (500 k-points) on 4 vCPUs (AMD EPYC).", "Our DFT code, r²SCAN single point with band energies, 3 runs (3 atoms): from 5 s (196 k-points, bands at 16 k-points) to 6 s (196 k-points, bands at 99 k-points) on 4 vCPUs (AMD EPYC), summing to 16 s.", "Our DFT code, HSE06 single point with band energies (3 atoms, 256 k-points, bands at 3 k-points): 31 s on 16 vCPUs (AMD EPYC).", "Our DFT code, r²SCAN DFPT Γ-point phonons, permittivity and Born charges with their ground state (3 atoms, 242 k-points, further k-points of its own for the field's response): 21 s on 4 vCPUs (AMD EPYC).", "pydefect, finite-size charge corrections, 59 runs: 2 to 3 s each on 4 vCPUs, summing to 2.2 min.", "Its runs, timed or not, include those on the perfect crystal, and any on an element, but not those behind its hull of competing phases."]}}